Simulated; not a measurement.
{"formula": "CaMnF5", "space_group": "C2/c", "property": "orbital make-up of the electronic states", "method": {"name": "r²SCAN+U (U = 1.7 eV on Mn), with Löwdin's projections of the states", "program": "our DFT code", "known_error": "In our tests on eleven compounds of Cr to Ni, VASP's U, which acts on other orbitals than our DFT code's, gave the d states 1 to 9 points more of the valence edge, in one made the lowest empty state another band's, and moved the d states' centre up by up to 0.4 eV and the anion's p down by up to 0.6 in the five where those were compared, while another choice of orbitals often changes a share by 10 to 60% of itself."}, "notes": ["Our DFT code projects the states on free atoms' orbitals, made orthogonal by Löwdin's method, and our own script averages over energy, so counts and shares are approximate.", "A shell's centre is the mean energy of the middle 80% of its filled states, over all its element's atoms, and its marks are the means around their 10% and 90% points. Its count includes its share of the bonds, so a formally empty shell has one too.", "What a shell has below the lowest energy that is counted, as in the 2s bands of N, O and F, is left out, so its count can be short.", "Energies are from the valence-band top, and states are counted down to −12 eV. A shell may have gaps between its marks, so its centre is a mean and needn't be a level. Weight in a distant band can pull a mark far out, and the centre too.", "The U lowers the filled states of the shell that it acts on and raises the empty ones, so these figures depend on its size.", "The shares of the highest filled and the lowest empty state are means over any states that are degenerate with them. Those within 0.3 eV can differ, since a flatter band nearby can outweigh that state.", "The rest of the states lies in shells that aren't named, such as most elements' outer s, or in no orbital, as between the atoms. Most metals' empty p shells aren't projected on, so their neighbours' counts and shares take in part of that weight.", "The empty d shell of Ca is projected on for the shares, and not for the counts.", "The d shell of Ca is wide enough to take in part of the neighbours' states, so its weight in the filled states can be too high.", "The remaining notes are on the crystal's structure and ground state.", "In our tests on five chlorides and bromides, the gap in r²SCAN with a U was up to 1.5 eV too narrow. We have tested no fluoride, whose gap may be several eV too narrow.", "r²SCAN+U can choose the wrong magnetic order, or give one to a crystal that really has none."], "caution": "The crystal's structure or ground state is in some doubt; see the notes after the results.", "structure": {"cell": {"a": 9.008, "b": 6.377, "c": 7.876, "beta": 116.19}, "sites": [["Ca", "4e", 0, 0.4552, 0.25], ["Mn", "4a", 0, 0, 0], ["F", "4e", 0, 0.0946, 0.25], ["F", "8f", 0.0103, 0.2971, 0.9681], ["F", "8f", 0.2253, 0.0161, 0.6167]], "relaxed_in": "r²SCAN+U (U = 1.7 eV on Mn)", "starting_structure": "a measured one from the Crystallography Open Database"}, "values": {"filled_shells": {"Mn 3d": {"electrons_per_atom": 4.7, "centre_eV": -3.56, "lower_mark_eV": -5.6, "upper_mark_eV": -0.7}, "F 2p": {"electrons_per_atom": 5.7, "centre_eV": -3.63, "lower_mark_eV": -5.4, "upper_mark_eV": -2.3}}, "shares_within_0.3_eV_of_the_valence_band_top_percent": {"Mn 3d": 57, "F 2p": 39, "Ca 3d": 1, "the rest": 4}, "shares_within_0.3_eV_of_the_conduction_band_bottom_percent": {"Mn 3d": 65, "F 2p": 29, "Ca 3d": 1, "the rest": 5}, "shares_of_the_highest_filled_state_percent": {"Mn 3d": 54, "F 2p": 42, "the rest": 3}, "shares_of_the_lowest_empty_state_percent": {"Mn 3d": 66, "F 2p": 27, "Ca 3d": 1, "the rest": 6}}, "ground_state": {"method": "r²SCAN+U", "program": "our DFT code", "energy_above_hull_meV_per_atom": 0, "magnetic_order": "antiferromagnetic"}, "notes_on_the_results": {"notes": ["The remaining notes are on the crystal's structure and ground state.", "The crystal's relaxation began in space group P2/c with 28 atoms in the primitive cell, and ended within 0.03 Å of the higher symmetry of space group C2/c.", "The electrons with a U may settle in several states, and this is the lowest that a search found in this cell."]}, "run_times": {"this_property": ["Our DFT code, r²SCAN+U single point with density of states, 2 runs (28 atoms, 48 k-points, 504-point k-mesh for the density of states, spin-polarised): 45 to 70 s each on 16 vCPUs (AMD EPYC).", "Of these, the runs added for the analysis of the shells (methods run: r²SCAN+U) used 19 vCPU-minutes.", "Of these, the runs added for the analysis of the band edges (methods run: r²SCAN+U) used 12 vCPU-minutes.", "A calculation may also rest on runs that weren't added for it."]}}